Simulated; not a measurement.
{"formula": "KNbOBr2Cl2", "space_group": "C2", "property": "refractive index and optical absorption", "method": {"name": "r²SCAN+rVV10 by independent particles, moved to HSE06's gap, without excitons, local fields, phonons or spin–orbit coupling", "program": "dft", "known_error": "In our tests on 54 crystals with direct gaps over 1.2 eV, it missed the refractive index measured below the gap by 3% on average, while Abbe numbers were about a quarter too high, and absorption near the edge was often only half the measured."}, "notes": ["Local fields would lower the index and the absorption most for light polarised perpendicular to its layers. In our tests on four layered semiconductors, that index less the one within the layers was 0.2 to 0.6 too high, so a large birefringence may be half the real one, and a small one many times too small or of the wrong sign.", "The onsets share the error of HSE06's gap. In our tests on 25 oxides of early transition metals to which it gave 2 to 4 eV, HSE06 missed the measured gap, mostly an edge of absorption, by 0.4 eV on average, and was usually too wide.", "The remaining notes are on the crystal's structure and ground state.", "The gap of a halide in r²SCAN+rVV10 is typically 25 to 35% too narrow, by our tests."], "caution": "Some of these results are doubtful; see the notes after them.", "values": {"refractive_index_at_long_wavelengths": 2.02, "electronic_permittivity": 4.09, "refractive_index_at_589_nm": 2.15, "refractive_index_at_589_nm_by_polarisation": {"along b": 1.99, "at 38° from c": 2.1, "at 23° from a": 2.33}, "birefringence_at_long_wavelengths": 0.23, "birefringence_at_589_nm": 0.346, "abbe_number": 9.1, "onset_of_direct_absorption_at_1_per_μm_eV": 3.05, "onset_above_band_gap_eV": 0.07, "onset_of_direct_absorption_at_10_per_μm_eV": 3.16, "direct_absorption_at_589_nm_per_μm": 0, "efficiency_of_an_ideal_solar_cell_0.5_μm_thick_by_direct_absorption_percent": 4.2}, "structure": {"cell": {"a": 12.836, "b": 3.995, "c": 7.286, "beta": 104.86}, "sites": [["K", "2a", 0, 0, 0], ["Nb", "2b", 0, 0.4383, 0.5], ["O", "2b", 0, 0.9973, 0.5], ["Br", "4c", 0.1475, 0.5066, 0.3265], ["Cl", "4c", 0.1326, 0.5045, 0.798]], "relaxed_in": "r²SCAN+rVV10", "starting_structure": "a calculated one from the Open Quantum Materials Database"}, "ground_state": {"method": "r²SCAN+rVV10", "program": "dft", "energy_above_hull_meV_per_atom": 5, "magnetic_order": "none"}, "notes_on_the_results": {"notes": ["Every transition is moved up by 0.76 eV, which makes the least direct gap 2.97 eV, as in HSE06. That is also its band gap.", "The transition across r²SCAN+rVV10's least direct gap, at Γ, is weak: its Kane energy 2|p|²/m is 0.02 eV, as a mean over polarisations. The first transition at that point whose mean Kane energy is 1 eV or more lies 2.84 eV higher.", "Some polarisation reaches 1 per μm at 3.02 eV, and at 3.23 eV all of them do, a spread of 0.21 eV. The first polarisation lies at 16° from a and the last along b, 90° apart.", "Up to 10 eV, the mean ε₂, smoothed by 0.1 eV, has peaks of 3.8 at 3.8 eV, 3.0 at 5.1 eV, 4.9 at 6.6 eV and 3.2 at 7.8 eV.", "Sunlight (AM1.5G) offers 2.0 mA/cm² above the band gap of 2.97 eV, of which a film 500 nm thick on a mirror, with no reflection at its front, absorbs 1.7. With only the radiative loss of a perfect absorber with that gap, a film's efficiency would be 4.2%.", "Spin–orbit coupling, which is left out, narrows the least direct gap by 0.14 eV, and may move the onsets by as much."]}, "run_times": {"this_property": ["HSE06 single point with band energies (7 atoms, 64 k-points, bands at 5 k-points): 19 s on 16 vCPUs (Intel Xeon).", "r²SCAN+rVV10 single point with independent-particle optics (7 atoms, 108 k-points, 67 bands, k·p interpolation between the k-points): 55 s on 4 vCPUs (Intel Xeon).", "r²SCAN+rVV10 single point with independent-particle optics (7 atoms, 108 k-points, 1 k-point for the optics, 18 empty bands): 26 s on 4 vCPUs (AMD EPYC).", "Together these used 10 vCPU-minutes."]}}